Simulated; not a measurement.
{"formula": "LaPuNBr3", "space_group": "C2/m", "property": "altermagnetism and spin splitting", "method": {"name": "r²SCAN+rVV10", "program": "dft", "known_error": "Its classing of a given order agreed with a second analysis for all 137 antiferromagnets in our tests, so it is as sure as the calculated order and structure."}, "notes": ["These values belong to the calculated collinear order, which may well not be the real one, and another order would have others.", "The values leave out spin–orbit coupling.", "The remaining notes are on the crystal's structure and ground state.", "A partly filled 5f shell has several states in r²SCAN, and a calculation can end in one that is up to 0.1 eV per atom above the lowest, with another gap and another ranking of the magnetic orders.", "The moments on plutonium are the spins alone, without the orbital moment, which opposes the spin and is usually as large or larger. The real moments on plutonium, and their order, may be quite different, or they may vanish. With five 5f electrons plutonium's real moment is about 1 μB at most, and with six it is zero, so a larger spin here doesn't mean a larger real moment.", "r²SCAN puts the filled 5f levels of plutonium too high and the empty ones too low, so the real gap may be much wider than r²SCAN's, as it was by 1.5 to 2 eV in our tests of three dioxides.", "With spin–orbit coupling a gap in r²SCAN+rVV10 is usually too narrow, so it needn't be nearer the real one than the gap without.", "r²SCAN+rVV10 can choose the wrong magnetic order, or give one to a crystal that really has none."], "caution": "The crystal's structure or ground state is in some doubt; see the notes after the results.", "structure": {"cell": {"a": 16.71, "b": 4.079, "c": 11.07, "beta": 118.68}, "sites": [["La", "4i", 0.1325, 0, 0.2874], ["Pu", "4i", 0.4157, 0, 0.047], ["N", "4i", 0.4311, 0, 0.8536], ["Br", "4i", 0.0567, 0, 0.7394], ["Br", "4i", 0.2271, 0, 0.1134], ["Br", "4i", 0.3423, 0, 0.4842]], "relaxed_in": "r²SCAN+rVV10", "starting_structure": "a calculated one from the Open Quantum Materials Database"}, "values": {"is_altermagnet": false, "largest_spin_moment_within_a_sphere_μB": 4.18}, "ground_state": {"method": "r²SCAN+rVV10", "program": "dft", "energy_above_hull_meV_per_atom": 16, "magnetic_order": "antiferromagnetic"}, "notes_on_the_results": {"notes": ["In the calculated order, spins are parallel out to 3.44 Å, and opposed in all of the Pu–Pu pairs at 4.08 Å and in all at 5.34 Å. The real crystal's pattern can be another.", "It isn't an altermagnet, since a translation takes one spin's atoms to the other's, which makes the two spins' bands the same at every k-point. None of the orders that were searched is one.", "The remaining notes are on the crystal's structure and ground state.", "The crystal's strongest bonds, judged by their lengths, formed layers before its relaxation, and now form a three-dimensional network."]}}